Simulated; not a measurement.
{"material": "amorphous SiO₂/largely crystalline HfO₂ with an oxide layer of 50% Lu and 50% Mo", "family": "dipole layers between amorphous silica and largely crystalline hafnia", "design": {"dopant": "Lu", "codopant": "Mo", "share": 50}, "added_cations_1e14_per_cm2": {"Lu": 3.63, "Mo": 3.63}, "method": "Learned potentials made this structure. NEP89 quenched the two films, and PET-MAD relaxed them, and then, with every mass set to 25 u, melted the middle of the stack at 5000 K, held it at 3200 K for 4.5 ps, cooled it to 1400 K in 9 ps and then to 100 K, and relaxed it. r²SCAN at 500 eV (PAW, Γ point, dipole correction) then relaxed it for up to 12 steps, towards 0.12 eV/Å. Atoms tagged 0 stayed where the potentials put them, and those tagged 2 moved as one body. The undoped stacks' and crystalline oxides' values were calculated beforehand in the DFT code, with the same PAW files. A threshold shift is the vacuum step of a blank, which is the same stack with a layer of HfO₂, less this stack's.", "check_against_measurements": "This method missed its check: for six elements, differences between mean shifts were 0.32 V off, where 0.25 was allowed and predicting no change gives 0.44. That supports a large change's direction, and not its size. The other quantities are unchecked. No measured shift was compared for Lu. No measured shift was compared for Mo.", "limits": "There is no silicon channel, gate metal or fixed charge, and the layer was put at the interface by hand. The potentials have no explicit long-range electrostatics. PET-MAD's energies favour large dipoles more than r²SCAN's do, so it probably exaggerates differences between layers. The slab's free faces can set its gap. The melt's height is fixed by an assumed volume for each oxide, which the added thickness mostly repeats.", "note": "This is one small glass. Its step scatters from glass to glass by 0.6 to 1.2 V, depending on the layer, so only the mean of many is a prediction. A state's shares are as the DFT code divides it among the atoms, and another division would give other shares.", "zero_of_the_shifts": "The blank only adds HfO₂ to HfO₂, which should shift nothing, yet its vacuum step lies 0.26 ± 0.05 V from that of the stack with no layer, for an unknown cause. So the zero of these shifts is unsure by about that much, and those from the blank were mostly more negative than the measured ones. This layer's mean shift is negative from the blank and positive from the stack with no layer, so the calculation doesn't show which way it moves a threshold.", "threshold_shift_of_all_cells_V": {"mean": -0.122, "standard_error": 0.081, "cells": 127, "mean_from_the_stack_with_no_layer": 0.147}, "r2SCAN": {"vacuum_step_hafnia_less_silica_eV": -1.48, "slab_gap_eV": 3.367, "highest_filled_state_shares": {"O": 0.9, "Si": 0.0, "Hf": 0.04, "Lu": 0.05, "Mo": 0.01}, "lowest_empty_state_shares": {"O": 0.37, "Si": 0.0, "Hf": 0.04, "Lu": 0.02, "Mo": 0.57}, "threshold_shift_V": -0.197, "largest_force_left_eV_per_angstrom": 0.61, "dopants": {"Lu": {"effective_coordination_number": 5.72, "oxygen_bond_angstrom": 2.238, "share_of_its_oxygens_on_Si": 0.04, "share_of_its_oxygens_on_Hf": 0.75}, "Mo": {"effective_coordination_number": 3.94, "oxygen_bond_angstrom": 1.785, "share_of_its_oxygens_on_Si": 0.06, "share_of_its_oxygens_on_Hf": 0.41}}, "Si_O_Si_bridges": 46, "oxygens_on_one_Si": 4, "O_O_bonds": 0}, "structure_from_the_learned_potentials": {"cell_angstrom": [10.5, 10.5, 30.0], "elements": "O O O O Si O O Si Si Si O O Si O O O O Si Si O O O O O Si Si O Si O O O O O Si Si Si O Si Si Si Si O O O O O O Si O O O O O O O O O O Si Si Si O O Si O O Si O O O Si O O O Hf O O Hf O O O Hf O O Hf O Hf Hf O O O O Hf Hf Hf O O O Hf Hf O O O O O O O Hf Hf Hf Hf O O Hf Hf O O O O Hf O O Hf Hf O Hf O Hf O O O Hf O O O O O O Hf O O O O O O Lu O O O O O Lu Mo O Mo O O O O O O O Mo O Mo O Lu O O Lu", "tags": "01001011111001110110111010011010100000000111001001101010000100000110111021211212122221222112111221122222221111111222111112112112121212122222121111111111111111111111111111", "positions_angstrom": [[6.782, 2.084, 7.429], [9.492, 8.608, 10.567], [2.41, 1.189, 8.226], [6.141, 0.869, 5.189], [1.858, 5.353, 11.902], [6.708, 7.78, 6.457], [3.031, 6.468, 11.637], [10.405, 1.009, 11.411], [10.003, 5.132, 9.708], [6.493, 8.684, 11.698], [4.783, 2.15, 11.929], [4.824, 8.987, 5.31], [7.979, 6.825, 6.875], [7.437, 3.021, 12.178], [4.812, 6.147, 9.758], [0.832, 5.316, 10.642], [10.348, 5.186, 8.111], [2.404, 0.382, 9.648], [8.44, 7.664, 9.776], [9.706, 1.882, 7.831], [1.364, 1.013, 10.718], [5.44, 7.501, 12.091], [8.855, 6.168, 10.22], [5.014, 4.557, 7.626], [5.164, 0.862, 11.005], [10.426, 5.354, 6.495], [1.465, 5.712, 6.044], [8.982, 3.458, 11.76], [2.095, 9.339, 9.276], [2.702, 5.34, 8.321], [9.286, 3.749, 10.199], [10.083, 3.88, 5.939], [10.091, 2.373, 12.222], [9.359, 0.531, 8.666], [7.016, 2.098, 5.816], [4.957, 0.007, 5.917], [5.346, 5.989, 5.367], [6.513, 0.741, 8.286], [1.21, 9.049, 7.949], [5.143, 7.518, 5.977], [9.977, 2.309, 6.285], [6.969, 8.214, 10.204], [10.129, 10.284, 12.405], [9.062, 7.556, 15.661], [9.336, 6.486, 6.0], [7.905, 10.429, 8.304], [3.812, 0.334, 10.359], [2.366, 6.455, 7.194], [0.948, 1.643, 5.95], [5.798, 10.132, 11.827], [6.145, 1.222, 9.777], [7.331, 5.355, 7.065], [10.145, 7.741, 13.047], [8.602, 1.874, 5.476], [4.024, 3.615, 9.904], [1.222, 7.476, 7.739], [6.362, 3.542, 5.416], [3.753, 7.246, 6.84], [2.174, 0.802, 6.63], [4.622, 6.32, 11.369], [5.979, 4.816, 6.346], [10.334, 9.829, 8.225], [5.356, 10.391, 7.515], [4.13, 4.898, 8.942], [1.809, 9.721, 6.602], [2.645, 3.911, 12.072], [4.138, 3.574, 11.537], [3.577, 0.885, 5.81], [9.323, 0.917, 10.214], [5.091, 4.857, 11.972], [9.422, 8.849, 12.195], [8.545, 7.534, 8.195], [7.672, 5.536, 22.984], [9.425, 1.854, 21.208], [2.421, 6.655, 23.281], [8.974, 5.198, 17.577], [9.433, 6.983, 21.118], [9.423, 1.404, 23.282], [5.91, 6.817, 21.117], [7.67, 8.062, 22.792], [7.866, 4.657, 20.244], [4.171, 4.072, 24.381], [4.162, 2.815, 22.798], [5.921, 8.028, 24.744], [2.42, 1.407, 23.282], [2.468, 9.114, 20.151], [5.923, 6.654, 23.276], [4.17, 9.321, 24.379], [2.424, 5.221, 24.811], [9.741, 9.469, 20.219], [8.53, 2.286, 18.867], [0.668, 8.062, 22.795], [0.689, 8.184, 20.657], [2.173, 5.485, 19.344], [4.196, 2.47, 20.678], [5.924, 5.22, 24.805], [0.669, 2.813, 22.8], [0.317, 4.437, 19.923], [5.795, 0.203, 18.391], [5.922, 1.404, 23.281], [9.422, 2.777, 24.753], [2.418, 8.029, 24.75], [5.921, 10.468, 24.808], [2.422, 10.47, 24.809], [4.17, 0.29, 22.989], [7.67, 2.812, 22.797], [6.406, 5.047, 17.464], [9.678, 6.132, 14.124], [7.616, 2.677, 20.613], [0.793, 2.636, 20.679], [6.056, 5.549, 19.393], [6.272, 8.042, 16.458], [10.108, 2.563, 16.635], [0.671, 9.317, 24.38], [7.672, 9.317, 24.378], [9.422, 10.467, 24.809], [6.498, 1.564, 17.268], [8.815, 9.67, 17.208], [2.277, 1.738, 17.024], [9.379, 5.748, 19.436], [7.636, 7.038, 18.882], [7.672, 0.287, 22.991], [4.112, 7.908, 20.639], [7.678, 6.528, 16.755], [9.42, 8.025, 24.747], [9.409, 0.32, 18.727], [2.42, 1.475, 21.202], [7.673, 4.07, 24.377], [5.995, 1.566, 21.215], [9.42, 5.22, 24.807], [5.594, 3.715, 19.93], [0.672, 4.069, 24.384], [2.71, 3.803, 20.238], [5.92, 2.78, 24.749], [5.448, 9.076, 19.839], [0.672, 0.286, 22.99], [0.673, 5.534, 22.991], [2.42, 2.779, 24.754], [9.423, 6.653, 23.278], [4.163, 8.064, 22.795], [1.151, 7.746, 15.858], [4.17, 5.538, 22.99], [3.719, 6.837, 16.202], [0.046, 5.18, 15.539], [2.317, 6.706, 21.141], [2.385, 0.193, 18.603], [4.089, 6.351, 19.221], [5.53, 3.751, 14.303], [0.668, 1.402, 19.16], [1.956, 3.481, 14.982], [1.196, 5.716, 13.314], [7.576, 8.541, 20.536], [10.366, 8.983, 16.229], [7.949, 2.788, 14.916], [1.291, 3.092, 16.534], [4.253, 1.208, 19.14], [7.824, 8.761, 12.611], [8.987, 4.737, 12.783], [1.937, 4.637, 17.464], [0.702, 9.686, 17.776], [0.649, 6.897, 19.076], [4.144, 9.683, 17.374], [4.547, 8.385, 16.107], [7.64, 5.517, 14.82], [7.15, 3.895, 13.863], [4.354, 9.009, 14.555], [7.879, 3.19, 17.09], [7.507, 10.471, 19.487], [0.059, 10.153, 15.05], [1.994, 5.783, 15.341]]}, "structure_after_r2SCAN": {"cell_angstrom": [10.5, 10.5, 30.0], "elements": "O O O O Si O O Si Si Si O O Si O O O O Si Si O O O O O Si Si O Si O O O O O Si Si Si O Si Si Si Si O O O O O O Si O O O O O O O O O O Si Si Si O O Si O O Si O O O Si O O O Hf O O Hf O O O Hf O O Hf O Hf Hf O O O O Hf Hf Hf O O O Hf Hf O O O O O O O Hf Hf Hf Hf O O Hf Hf O O O O Hf O O Hf Hf O Hf O Hf O O O Hf O O O O O O Hf O O O O O O Lu O O O O O Lu Mo O Mo O O O O O O O Mo O Mo O Lu O O Lu", "tags": "01001011111001110110111010011010100000000111001001101010000100000110111021211212122221222112111221122222221111111222111112112112121212122222121111111111111111111111111111", "positions_angstrom": [[6.782, 2.084, 7.429], [9.564, 8.434, 10.617], [2.41, 1.189, 8.226], [6.141, 0.869, 5.189], [1.88, 5.21, 11.908], [6.708, 7.78, 6.457], [3.026, 6.356, 11.716], [10.513, 0.847, 11.441], [10.004, 5.051, 9.71], [6.524, 8.616, 11.714], [4.808, 2.075, 11.899], [4.824, 8.987, 5.31], [7.979, 6.825, 6.875], [7.637, 2.632, 12.287], [4.781, 6.13, 9.793], [0.825, 5.276, 10.669], [10.348, 5.186, 8.111], [2.475, 0.336, 9.626], [8.462, 7.578, 9.787], [9.706, 1.882, 7.831], [1.471, 0.891, 10.762], [5.446, 7.455, 12.082], [8.796, 6.04, 10.182], [5.014, 4.557, 7.626], [5.219, 0.797, 10.989], [10.426, 5.354, 6.495], [1.465, 5.712, 6.044], [9.088, 3.25, 11.769], [2.131, 9.306, 9.248], [2.702, 5.34, 8.321], [9.354, 3.633, 10.217], [10.083, 3.88, 5.939], [10.271, 2.24, 12.232], [9.359, 0.531, 8.666], [7.016, 2.098, 5.816], [4.957, 0.007, 5.917], [5.346, 5.989, 5.367], [6.513, 0.741, 8.286], [1.21, 9.049, 7.949], [5.143, 7.518, 5.977], [9.977, 2.309, 6.285], [7.013, 8.169, 10.221], [10.23, 10.112, 12.434], [9.333, 6.934, 15.981], [9.336, 6.486, 6.0], [7.905, 10.429, 8.304], [3.912, 0.241, 10.274], [2.366, 6.455, 7.194], [0.948, 1.643, 5.95], [5.836, 10.072, 11.826], [6.203, 1.217, 9.787], [7.331, 5.355, 7.065], [10.075, 7.522, 13.13], [8.602, 1.874, 5.476], [4.037, 3.584, 9.87], [1.222, 7.476, 7.739], [6.362, 3.542, 5.416], [3.753, 7.246, 6.84], [2.174, 0.802, 6.63], [4.626, 6.251, 11.416], [5.979, 4.816, 6.346], [10.334, 9.829, 8.225], [5.356, 10.391, 7.515], [4.13, 4.898, 8.942], [1.809, 9.721, 6.602], [2.677, 3.774, 12.042], [4.186, 3.499, 11.5], [3.577, 0.885, 5.81], [9.412, 0.819, 10.243], [5.099, 4.776, 11.979], [9.468, 8.689, 12.246], [8.545, 7.534, 8.195], [8.418, 4.201, 23.273], [10.168, 0.492, 21.443], [3.166, 5.32, 23.57], [9.76, 3.851, 17.916], [10.187, 5.673, 21.434], [10.168, 0.068, 23.571], [6.647, 5.495, 21.39], [8.416, 6.727, 23.081], [8.572, 3.376, 20.587], [4.916, 2.736, 24.67], [4.908, 1.48, 23.087], [6.667, 6.693, 25.033], [3.166, 0.071, 23.571], [3.191, 7.779, 20.323], [6.668, 5.319, 23.565], [4.916, 7.985, 24.668], [3.169, 3.886, 25.1], [10.459, 8.144, 20.496], [9.224, 1.081, 19.154], [1.413, 6.726, 23.084], [1.418, 6.878, 20.939], [2.898, 4.173, 19.678], [4.93, 1.129, 20.952], [6.67, 3.884, 25.093], [1.415, 1.477, 23.088], [1.066, 3.18, 20.411], [6.541, -1.103, 18.653], [6.668, 0.069, 23.57], [10.167, 1.441, 25.041], [3.164, 6.693, 25.039], [6.667, 9.133, 25.096], [3.168, 9.135, 25.097], [4.916, -1.046, 23.277], [8.416, 1.477, 23.085], [7.247, 3.713, 17.744], [9.828, 5.83, 14.194], [8.317, 1.389, 20.901], [1.561, 1.338, 20.982], [6.812, 4.232, 19.638], [6.673, 6.249, 17.182], [10.751, 1.407, 16.856], [1.416, 7.982, 24.668], [8.417, 7.981, 24.666], [10.168, 9.132, 25.098], [7.074, 0.36, 17.572], [9.358, 8.969, 17.492], [2.972, 0.426, 17.056], [10.119, 4.411, 19.782], [8.478, 5.759, 19.17], [8.418, -1.048, 23.279], [4.855, 6.587, 20.898], [8.582, 5.23, 17.047], [10.166, 6.69, 25.036], [10.114, -0.824, 19.161], [3.158, 0.147, 21.503], [8.418, 2.735, 24.666], [6.711, 0.266, 21.521], [10.166, 3.884, 25.095], [6.317, 2.413, 20.211], [1.418, 2.733, 24.672], [3.452, 2.474, 20.532], [6.666, 1.444, 25.038], [6.194, 7.71, 20.057], [1.418, -1.05, 23.278], [1.419, 4.199, 23.279], [3.166, 1.444, 25.043], [10.169, 5.318, 23.566], [4.908, 6.729, 23.083], [1.403, 6.919, 15.727], [4.916, 4.203, 23.278], [3.818, 5.63, 16.538], [0.03, 4.627, 15.584], [3.06, 5.399, 21.436], [3.095, -1.105, 18.747], [4.817, 5.018, 19.501], [5.782, 3.383, 14.294], [1.454, 0.21, 19.375], [2.299, 2.615, 15.253], [1.235, 5.371, 13.386], [8.32, 7.236, 20.834], [10.8, 8.205, 16.4], [8.138, 2.232, 15.103], [1.946, 1.83, 16.791], [4.959, -0.159, 19.428], [7.858, 8.722, 12.62], [9.024, 4.51, 12.812], [2.404, 3.221, 17.904], [1.272, 8.504, 17.976], [1.378, 5.58, 19.373], [4.831, 8.376, 17.596], [5.12, 6.864, 16.538], [7.937, 4.983, 14.987], [7.442, 3.416, 14.036], [5.38, 7.398, 14.956], [8.512, 1.885, 17.305], [8.186, 9.264, 19.87], [0.516, 9.467, 15.317], [2.055, 4.848, 15.346]]}, "run_times": ["melt and quench of 2 cells with the learned potential PET-MAD, 64 runs (170 atoms): 2,502 to 6,261 s each on 4 vCPUs (AMD EPYC, Intel Xeon).", "r²SCAN relaxation, 128 runs (170 atoms): 121 to 1,230 s each on 16 vCPUs (AMD EPYC, Intel Xeon).", "HSE06 single point, 4 runs (170 atoms): 420 to 879 s each on 16 vCPUs (AMD EPYC)."]}